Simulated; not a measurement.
{"formula": "K2PaSbO6", "space_group": "P4/mmm", "property": "Mössbauer parameters", "of": {"nucleus": "121Sb"}, "method": {"name": "r²SCAN", "program": "dft", "known_error": "In our tests its isomer shifts missed 16 measured ones by 0.5 mm/s on average, and its quadrupole couplings missed 83 measured ones of various elements, three of them Sb's, by 10% in the median."}, "notes": ["The parameters are for atoms at rest. Velocities are for the γ ray of 37.13 keV. The coupling is eQVzz, for the ground level's tabulated quadrupole moment Q of −543 mb (Stone, IAEA, INDC(NDS)-0833, 2021).", "The isomer shift is against InSb, from the density at the nucleus by a straight line that is fitted to the measured shifts of 16 sites. In our tests that line put InSb itself at +0.47 mm/s, and not at zero. How well it ranks similar crystals hasn't been tested.", "Spin–orbit coupling is left out, which can move the gradients at and beside Pa and Sb. In our tests it moved some heavy elements' by next to nothing, and Bi's in Bi₂Se₃ by over half.", "The remaining notes are on the crystal's structure and ground state.", "Few compounds of Pa have been made, so a missing competing phase is likelier than usual.", "Where empty 5f levels set the gap, that in r²SCAN can be far narrower than a hybrid functional's, and we haven't tested it against measurement."], "caution": "The crystal's structure or ground state is in some doubt; see the notes after the results.", "structure": {"cell": {"a": 5.878, "c": 4.198}, "sites": [["K", "2e", 0, 0.5, 0.5], ["Pa", "1a", 0, 0, 0], ["Sb", "1c", 0.5, 0.5, 0], ["O", "1b", 0, 0, 0.5], ["O", "1d", 0.5, 0.5, 0.5], ["O", "4j", 0.2615, 0.2615, 0]], "relaxed_in": "r²SCAN", "starting_structure": "a calculated one from the Alexandria database"}, "values": {"sites": {"Sb": {"isomer_shift_mm_per_s": 7.73, "quadrupole_coupling_mm_per_s": -5.69, "Vzz_1e21_V_per_m2": 13.0, "asymmetry": 0, "Vzz_axis": "along c (towards a neighbouring O)"}}}, "ground_state": {"method": "r²SCAN", "program": "dft", "energy_above_hull_meV_per_atom": 49, "magnetic_order": "none"}, "notes_on_the_results": {"notes": ["By Löwdin's projections, Sb's valence shell holds 1.01 s and 1.81 p electrons, of which the p orbital along the axis of Vzz holds 0.60 electrons, and the two across it 0.60 each on average. These counts move charge from anions to cations, so they compare only between sites with like neighbours, and to about 0.03 electron. In our tests an imbalance of under 0.2 electron followed the gradient poorly. In a few test crystals an s electron was worth about −19 mm/s of shift, and a p electron +1.", "The remaining notes are on the crystal's structure and ground state.", "The crystal lies 49 meV per atom above another structure of this formula, one from our own calculations in space group Fm-3m."]}, "run_times": {"this_property": ["r²SCAN single point with electric field gradients (10 atoms, 250 k-points): 18 s on 4 vCPUs (Intel Xeon).", "r²SCAN single point (10 atoms, 250 k-points): 18 s on 4 vCPUs (Intel Xeon).", "Together these used 2.4 vCPU-minutes."]}}